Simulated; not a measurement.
{"formula": "Cs3Mn2Br2Cl5", "space_group": "I4/mmm", "property": "refractive index and optical absorption", "method": {"name": "r²SCAN+U+rVV10 by independent particles, moved to HSE06's gap, without excitons, local fields, phonons or spin–orbit coupling", "program": "dft", "known_error": "We have no test on magnets, and in our tests on 54 other crystals with direct gaps over 1.2 eV, it missed the refractive index measured below the gap by 3% on average."}, "notes": ["In a magnet one shift for all transitions is crude, and those within an ion's own shell, which colour many such crystals, are missing.", "The onsets share the error of HSE06's gap. We have no test on such salts of divalent manganese, and in our tests on ten ionic halides without moments, to which it gave 4 to 6 eV, HSE06 was 1.1 to 2.6 eV narrower than the measured band gap.", "The remaining notes are on the crystal's structure and ground state.", "In our tests on five chlorides and bromides, the gap in r²SCAN with a U was up to 1.5 eV too narrow.", "r²SCAN+U+rVV10 can choose the wrong magnetic order, or give one to a crystal that really has none."], "structure": {"cell": {"a": 5.135, "c": 27.563}, "sites": [["Cs", "2a", 0, 0, 0], ["Cs", "4e", 0, 0, 0.1789], ["Mn", "4e", 0, 0, 0.4071], ["Br", "4e", 0, 0, 0.3102], ["Cl", "2b", 0, 0, 0.5], ["Cl", "8g", 0, 0.5, 0.0909]], "relaxed_in": "r²SCAN+U+rVV10 (U = 1.7 eV on Mn)", "starting_structure": "a calculated one from the Alexandria database"}, "values": {"refractive_index_at_long_wavelengths": 1.76, "electronic_permittivity": 3.11, "refractive_index_at_589_nm": 1.79, "refractive_index_at_589_nm_by_polarisation": {"across c": 1.79, "along c": 1.8}, "birefringence_at_long_wavelengths": 0.01, "birefringence_at_589_nm": 0.011, "abbe_number": 37, "onset_of_direct_absorption_at_1_per_μm_eV": 5.43, "onset_above_band_gap_eV": 0.26, "onset_of_direct_absorption_at_10_per_μm_eV": 5.74, "direct_absorption_at_589_nm_per_μm": 0, "efficiency_of_an_ideal_solar_cell_0.5_μm_thick_by_direct_absorption_percent": 0.0}, "ground_state": {"method": "r²SCAN+U+rVV10", "program": "dft", "energy_above_hull_meV_per_atom": 0, "magnetic_order": "antiferromagnetic"}, "notes_on_the_results": {"notes": ["Every transition is moved up by 0.70 eV, which makes the least direct gap 5.34 eV, as in HSE06. The band gap in HSE06 is 5.18 eV, and without phonons nothing is absorbed between the two.", "The transition across r²SCAN+U+rVV10's least direct gap is forbidden or nearly so: its Kane energy 2|p|²/m is under 0.01 eV. The first transition at that point whose mean Kane energy is 1 eV or more lies 0.33 eV higher.", "The polarisations' onsets lie close together: their spread, from where one reaches 1 per μm to where all do, is 0.02 eV.", "Up to 12 eV, the mean ε₂, smoothed by 0.1 eV, has peaks of 2.6 at 6.7 eV and 4.0 at 9.4 eV."]}, "run_times": {"this_property": ["HSE06 single point with band energies (24 atoms, 15 k-points, bands at 7 k-points, spin-polarised): 76 s on 32 vCPUs (AMD EPYC).", "r²SCAN+U+rVV10 single point with independent-particle optics (24 atoms, 75 k-points, 253 bands, k·p interpolation between the k-points, spin-polarised): 2.0 min on 16 vCPUs (Intel Xeon).", "r²SCAN+U+rVV10 single point with independent-particle optics (24 atoms, 75 k-points, 1 k-point for the optics, 90 empty bands, spin-polarised): 52 s on 16 vCPUs (Intel Xeon).", "Together these used 86 vCPU-minutes."]}}